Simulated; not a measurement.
{"formula": "C2H10Cl2N2", "space_group": "P2_1/c", "property": "spin–orbit splittings at the band edges", "method": {"name": "r²SCAN with spin–orbit coupling", "program": "dft", "known_error": "In our tests on 11 semiconductors with no atom heavier than tellurium, r²SCAN's split-off energies were typically 5% under the measured ones (in Carrier and Wei, arXiv:cond-mat/0403409), while its gaps are usually too narrow, and its spin splittings have had only one test against measurement (Sakano et al., arXiv:1205.3005)."}, "notes": ["The bands, and so the gap, were made self-consistent with spin–orbit coupling, with no atom moved.", "The crystal has an inversion, which with time reversal keeps every level twofold, so no band's spins are split.", "Coordinates of k are in the reciprocal axes of the conventional cell.", "The remaining notes are on the crystal's structure and ground state.", "In a crystal of molecules, the gap in r²SCAN+rVV10 was typically 35 to 45% narrower than by G₀W₀ in our tests."], "values": {"r²SCAN_gap_without_the_coupling_eV": 5.96, "r²SCAN_gap_with_the_coupling_eV": 5.95, "valence_top_at": "zone-boundary point k = (0.5, 0, 0)", "conduction_bottom_at": "near k = (0, 0.25, 0)", "valence_spin_splitting_meV": 0, "valence_spin_splitting_coefficient_α_eV_Å": 0, "conduction_spin_splitting_meV": 0, "conduction_spin_splitting_coefficient_α_eV_Å": 0}, "structure": {"cell": {"a": 4.311, "b": 6.834, "c": 9.914, "beta": 90.92}, "sites": [["C", "4e", 0.1156, 0.0764, 0.0242], ["H", "4e", 0.1064, 0.1489, 0.6166], ["H", "4e", 0.1818, 0.7028, 0.3346], ["H", "4e", 0.195, 0.6893, 0.9887], ["H", "4e", 0.2525, 0.132, 0.9407], ["H", "4e", 0.2689, 0.0174, 0.1029], ["N", "4e", 0.0505, 0.7452, 0.417], ["Cl", "4e", 0.4191, 0.5801, 0.1705]], "relaxed_in": "r²SCAN+rVV10", "starting_structure": "a measured one from the Crystallography Open Database"}, "ground_state": {"method": "r²SCAN+rVV10", "program": "dft", "energy_above_hull_meV_per_atom": 80, "magnetic_order": "none"}, "notes_on_the_results": {"notes": ["Without the coupling, neither edge is a threefold level that lies clear of the other bands, so no split-off energy is given."]}, "run_times": {"this_property": ["r²SCAN single point (32 atoms, 36 k-points): 7 s on 4 vCPUs (AMD EPYC).", "r²SCAN single point (32 atoms, 126 k-points): 9 s on 16 vCPUs (AMD EPYC).", "r²SCAN single point with band energies, 2 runs (32 atoms, 36 k-points): 6 s (bands at 25 k-points) and 11 s (bands at 90 k-points) on 16 vCPUs (AMD EPYC).", "r²SCAN+SOC single point with band energies (32 atoms, 36 k-points, with a search for the band edges over many further k-points): 9 s on 16 vCPUs (AMD EPYC).", "Together these used 9.8 vCPU-minutes."]}}